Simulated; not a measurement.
{"formula": "Cs3CuCl4", "space_group": "Pmn2_1", "property": "Bader charges", "method": {"name": "r²SCAN+rVV10, with Bader's analysis of the density", "program": "our DFT code", "known_error": "In our tests on over 100 crystals, our DFT code's and VASP's mean charges of an element differed by 0.01 e in the median, and by about 0.3 e at most, in perchlorates, where our DFT code's match a calculation with all the electrons."}, "notes": ["Sites are numbered by element in the order of the structure's list, and are given only where an element's atoms differ by 0.05 e or more.", "A Bader charge is not an oxidation state: in a salt it's usually smaller, and in an alloy it also counts how the atoms share the space.", "Our own script averages the atoms' charges, and gives any maximum of the density on a bond between two like atoms of a non-metal or metalloid to those atoms.", "The remaining notes are on the crystal's structure and ground state.", "r²SCAN binds monovalent Cu in halides too weakly against divalent Cu and the metal, by 0.3 to 0.5 eV for each Cu atom in our tests against measurement. So it makes the real CuCl, CuBr and CuI unstable, and halides with less Cu too stable.", "r²SCAN+rVV10 puts Cu's and Ag's filled d levels too high, so such a compound's gap is typically 1 to 2 eV too narrow, and can close."], "values": {"mean_charges_e": {"Cs": 0.86, "Cu": 0.57, "Cl": -0.78}, "charges_of_unlike_sites_e": {"Cl1": -0.76, "Cl2": -0.86, "Cl3": -0.76}, "mean_basin_volumes_Å3": {"Cs": 38.7, "Cu": 15.7, "Cl": 36.1}}, "structure": {"cell": {"a": 12.936, "b": 10.218, "c": 4.892}, "sites": [["Cs", "2a", 0, 0.1191, 0], ["Cs", "4b", 0.168, 0.6572, 0.4394], ["Cu", "2a", 0, 0.3826, 0.5931], ["Cl", "2a", 0, 0.5309, 0.929], ["Cl", "2a", 0, 0.8985, 0.4967], ["Cl", "4b", 0.1505, 0.3016, 0.4493]], "relaxed_in": "r²SCAN+rVV10", "starting_structure": "a calculated one from the Alexandria database"}, "ground_state": {"method": "r²SCAN+rVV10", "program": "our DFT code", "energy_above_hull_meV_per_atom": 104, "magnetic_order": "none"}, "notes_on_the_results": {"notes": ["The basins leave out 14% of the cell, where the density is under 0.001 electrons per bohr³."]}, "run_times": {"this_property": ["Our DFT code, r²SCAN+rVV10 single point with Bader charges (16 atoms, 72 k-points): 33 s on 16 vCPUs (Intel Xeon)."]}}